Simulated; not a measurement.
{"formula": "Ba2PdF6", "space_group": "Cmce", "property": "elastic stiffness", "method": {"name": "r²SCAN, from the stresses under strains of about 1% with the atoms relaxed, at 0 K", "program": "dft", "known_error": "In our tests of r²SCAN on semiconductors and insulators without moments, the bulk modulus was typically 6% from the measured one (167 crystals), and the shear modulus 4%, mostly too high (57)."}, "notes": ["The constants are the independent ones, in Voigt's notation, with x along a and y in the plane of a and b.", "The first three moduli are a polycrystal's, as Hill's means of Reuss's and Voigt's bounds, and they give the sound speeds and the Debye temperature. The hydrostatic bulk modulus is a single crystal's, in the limit of zero pressure. The minimum conductivity is Cahill's estimate of what vibrations alone would carry in the same solid fully disordered, at high temperature, and isn't the crystal's.", "An elastically stable crystal can still have unstable vibrations.", "The remaining notes are on the crystal's structure and ground state.", "In our tests on compounds of Rh, Ir, Pd, Pt or Au with oxygen or a halogen, the gap in r²SCAN was typically 30 to 50% narrower than HSE06's, which may itself be too wide."], "values": {"bulk_modulus_GPa": 60.2, "shear_modulus_GPa": 16.4, "young_modulus_GPa": 45.2, "poisson_ratio": 0.37, "elastically_stable": true, "elastic_constants_GPa": {"C11": 92.9, "C12": 49.1, "C13": 48.9, "C22": 75.2, "C23": 52.0, "C33": 75.4, "C44": 24.6, "C55": 14.6, "C66": 14.7}, "density_g_per_cm3": 5.01, "hydrostatic_bulk_modulus_GPa": 60.0, "bulk_modulus_bounds_GPa": [60.0, 60.4], "shear_modulus_bounds_GPa": [15.9, 17.0], "universal_anisotropy_index": 0.37, "bulk_over_shear_modulus": 3.66, "young_moduli_along_x_y_z_GPa": [55.2, 35.5, 35.8], "linear_compressibilities_along_x_y_z_per_TPa": [4.17, 6.26, 6.24], "longitudinal_sound_speed_km_per_s": 4.05, "transverse_sound_speed_km_per_s": 1.81, "mean_sound_speed_km_per_s": 2.04, "debye_temperature_K": 231, "minimum_lattice_thermal_conductivity_W_per_m_K": 0.62}, "structure": {"cell": {"a": 17.09, "b": 6.199, "c": 6.193}, "sites": [["Ba", "8d", 0.3396, 0, 0], ["Pd", "4a", 0, 0, 0], ["F", "8e", 0.25, 0.244, 0.25], ["F", "16g", 0.0825, 0.1581, 0.8416]], "relaxed_in": "r²SCAN", "starting_structure": "a measured one from the Crystallography Open Database"}, "ground_state": {"method": "r²SCAN", "program": "dft", "energy_above_hull_meV_per_atom": 0, "magnetic_order": "none"}, "run_times": {"this_property": ["r²SCAN relaxation in a fixed cell for the elastic constants, 7 runs (18 atoms, 75 k-points): from 8 s (3 steps) to 21 s (5 steps) on 16 vCPUs (AMD EPYC), summing to 87 s."]}}